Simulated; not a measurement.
{"formula": "Li2CdZnF6", "space_group": "R3", "property": "Bader charges", "method": {"name": "r²SCAN, with Bader's analysis of the density", "program": "our DFT code", "known_error": "In our tests on over 100 crystals, our DFT code's and VASP's mean charges of an element differed by 0.01 e in the median, and by about 0.3 e at most, in perchlorates, where our DFT code's match a calculation with all the electrons."}, "notes": ["A Bader charge is not an oxidation state: in a salt it's usually smaller, and in an alloy it also counts how the atoms share the space.", "Our own script averages the atoms' charges, and gives any maximum of the density on a bond between two like atoms of a non-metal or metalloid to those atoms.", "The remaining notes are on the crystal's structure and ground state.", "The gap of a halide in r²SCAN is typically 25 to 35% too narrow, by our tests."], "values": {"mean_charges_e": {"Li": 0.92, "Cd": 1.5, "Zn": 1.51, "F": -0.81}, "mean_basin_volumes_Å3": {"Li": 2.9, "Cd": 14.2, "Zn": 8.8, "F": 13.5}}, "structure": {"cell": {"a": 5.211, "c": 14.018}, "sites": [["Li", "3a", 0, 0, 0], ["Li", "3a", 0, 0, 0.4955], ["Cd", "3a", 0, 0, 0.2126], ["Zn", "3a", 0, 0, 0.7046], ["F", "9b", 0.0081, 0.3231, 0.0995], ["F", "9b", 0.02, 0.6237, 0.2712]], "relaxed_in": "r²SCAN", "starting_structure": "a calculated one from the Alexandria database"}, "ground_state": {"method": "r²SCAN", "program": "our DFT code", "energy_above_hull_meV_per_atom": 31, "magnetic_order": "none"}, "run_times": {"this_property": ["Our DFT code, r²SCAN single point with Bader charges (10 atoms, 7×7×7 k-mesh): 19 s on 4 vCPUs (Intel Xeon)."]}}